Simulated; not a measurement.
{"formula": "Sr3Al3Ge2SbO14", "space_group": "P321", "property": "surface energy and band edges", "of": {"face": "(1 1 -2 1)", "terminations": ["O, with O at 0.32 Å and O at 0.85 Å beneath it as cut", "O, with O at 0.34 Å and AlSb at 0.67 Å beneath it as cut"]}, "method": {"name": "r²SCAN on a slab", "program": "dft"}, "notes": ["The cut isn't flat, but goes round some atoms.", "The cut breaks 8.5 Sr–O (2.53 to 2.91 Å), 3.2 Al–O (1.76 to 1.79 Å), 1.1 Ge–O (1.76 Å) and 1.1 Sb–O (1.98 Å) bonds per nm², for the two new faces together.", "The slab's two sides differ, so its energy and stress are their means, and any pair of numbers is in the order of the terminations.", "The slab is bare and stoichiometric. A learned potential (PET-OMat) chose its cut.", "The values leave out spin–orbit coupling.", "The remaining notes are on the crystal's structure and ground state.", "The gap in r²SCAN is typically 20 to 30% too narrow, by our tests."], "caution": "Some of these results are doubtful; see the notes after them.", "structure": {"cell": {"a": 8.311, "c": 5.051}, "sites": [["Sr", "3e", 0.4259, 0, 0], ["Al", "3f", 0.7512, 0, 0.5], ["Ge", "2d", "1/3", "2/3", 0.4771], ["Sb", "1a", 0, 0, 0], ["O", "2d", "1/3", "2/3", 0.8167], ["O", "6g", 0.0968, 0.2195, 0.7633], ["O", "6g", 0.1586, 0.6998, 0.334]], "relaxed_in": "r²SCAN", "starting_structure": "a calculated one from the Materials Cloud three-dimensional crystals database, as copied in the data set Massive Atomic Diversity", "slab": {"atoms": 138, "thickness_A": 19.3, "surface_cell": {"a": 9.73, "b": 9.73, "gamma": 95.5}}}, "values": {"mean_surface_energy_J_per_m2": null, "ionisation_energy_eV": null, "electron_affinity_eV": null}, "ground_state": {"method": "r²SCAN", "program": "dft", "energy_above_hull_meV_per_atom": 0, "magnetic_order": "none"}, "notes_on_the_results": {"notes": ["As cut, the slab has an electric field inside, from a polar cut or from charge that passes between its sides, and it wasn't relaxed. Another termination of this face needn't have one. Such a field tilts a slab's levels, and makes its energy depend on its thickness. So its figures are unreliable, and none is given as a value."], "on_the_method": {"known_error": "None applies, since it gives no value."}}, "run_times": {"this_property": ["The learned potential PET-OMat, first guess at the structure, which DFT may not use (23 atoms): 11 s on 4 vCPUs (Intel Xeon).", "The learned potential PET-OMat, screening and relaxations of candidate slabs, 5 runs (at most 128 atoms): from 2.1 min (1 face) to 12 min (12 faces) on 16 vCPUs (AMD EPYC), summing to 22 min.", "r²SCAN relaxation in a fixed cell, 5 runs (cell with vacuum): from 44 s (46 atoms, 8 k-points, 7 steps) to 5.3 min (115 atoms, 20 k-points, 6 steps) on 16 vCPUs (AMD EPYC), summing to 12 min.", "r²SCAN single point, 19 runs: from 33 s (69 atoms, 12 k-points, cell with vacuum) to 8.8 min (138 atoms, 36 k-points, cell with vacuum) on 16 vCPUs, summing to 63 min.", "r²SCAN single point, 7 runs: from 16 s (23 atoms, 48 k-points) to 66 s (23 atoms, 108 k-points) on 4 vCPUs (AMD EPYC), summing to 4.1 min.", "r²SCAN single point with band energies, 2 runs (cell with vacuum): 84 s (69 atoms, 12 k-points, bands at 22 k-points) and 10 min (115 atoms, 42 k-points, bands at 17 k-points) on 16 vCPUs (AMD EPYC).", "r²SCAN single point with band energies (23 atoms, 36 k-points, bands at 1 k-point): 16 s on 4 vCPUs (AMD EPYC).", "HSE06 single point with band energies (23 atoms, 36 k-points, bands at 2 k-points): 2.6 min on 16 vCPUs (Intel Xeon).", "HSE06 single point, 2 runs (cell with vacuum): 10 min (46 atoms, 6 k-points) and 1.7 h (69 atoms, 9 k-points) on 16 vCPUs (AMD EPYC).", "Together these used 60 vCPU-hours.", "These runs were for 6 cuts of its faces together."]}}